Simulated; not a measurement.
{"formula": "La2RhIrIn4", "space_group": "Amm2", "property": "plasma frequency and Fermi velocity", "method": {"name": "r²SCAN", "program": "The DFT code and BoltzTraP2 26.3.1", "known_error": "In our tests on 28 metals, its plasma frequencies missed the measured ones by 13% in the median and were mostly too high, most of all in the magnets Fe and FeSn, at 1.7 and 2.6 times the measured."}, "notes": ["BoltzTraP2 interpolated the bands from 480 irreducible k-points. The sums over the Fermi surface are at 300 K, without spin–orbit coupling. The plasma frequency is Drude's, unscreened. All electrons are taken to have one mean free path λ, which isn't calculated. Correlations that make electrons heavier are left out."], "values": {"plasma_frequency_eV": 3.59, "rms_fermi_velocity_1e5_m_per_s": 5.23, "resistivity_times_mean_free_path_1e-16_ohm_m2": 20.8, "lowest_plasma_frequency_eV": 3.4, "highest_plasma_frequency_eV": 3.73, "resistivity_times_mean_free_path_along_best_axis_1e-16_ohm_m2": 18.7, "resistivity_times_mean_free_path_along_worst_axis_1e-16_ohm_m2": 22.8}, "structure": {"cell": {"a": 8.076, "b": 4.514, "c": 10.221}, "sites": [["La", "2a", 0, 0, 0], ["La", "2b", 0.5, 0, 0.1253], ["Rh", "2a", 0, 0, 0.2652], ["Ir", "2b", 0.5, 0, 0.8505], ["In", "4c", 0.199, 0, 0.7107], ["In", "4c", 0.2994, 0, 0.4104]], "relaxed_in": "r²SCAN", "starting_structure": "a calculated one from the Open Quantum Materials Database"}, "ground_state": {"method": "r²SCAN", "program": "dft", "energy_above_hull_meV_per_atom": 2, "magnetic_order": "none"}, "notes_on_the_results": {"notes": ["The plasma frequency is 3.73 eV along a, 3.62 along b and 3.40 along c, with a root mean square of 3.59. On their own k-mesh, these sums have 0.42 states per eV and atom at the Fermi level.", "The resistivity times λ is 18.7 × 10⁻¹⁶ Ω m² along a, 21.3 along b and 22.8 along c, with a harmonic mean of 20.8."]}, "run_times": {"this_property": ["r²SCAN single point with band energies (8 atoms, 240 k-points, bands at 75 k-points): 38 s on 4 vCPUs (AMD EPYC).", "r²SCAN single point with band energies, 4 runs (8 atoms, 240 k-points): from 17 s (bands at 200 k-points) to 33 s (bands at 320 k-points) on 16 vCPUs (AMD EPYC), summing to 1.8 min.", "BoltzTraP2, band interpolation and Boltzmann transport, 3 runs (8 atoms, 5 bands): from 4 s (75 irreducible k-points) to 5 s (480 irreducible k-points) on 4 vCPUs (AMD EPYC), summing to 14 s.", "Together these used 31 vCPU-minutes."]}}